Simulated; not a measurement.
{"formula": "NiTa2O6", "space_group": "P4_2/mnm", "property": "relaxed structure and ground state", "method": {"name": "r²SCAN", "program": "ABINIT 10.8.3", "in_general": "The crystal is relaxed with density functional theory in ABINIT, a plane-wave PAW code, using r²SCAN, a meta-GGA functional, with spin. DFT starts from a learned potential's guess (PET-MAD or PET-OMat) where that lies near the starting structure, and from the starting structure too where the guess goes far. A few collinear magnetic orders are tried wherever a moment survives, and the relaxation keeps the starting symmetry unless such an order lowers it. All this is at 0 K, for perfectly ordered crystals, without zero-point energy, spin–orbit coupling, a Hubbard U or long-range dispersion forces. ABINIT's PAW files are the JTH set, which was made with PBE.", "caveats": ["With this program's PAW files, the formation energies of some oxides, nitrides and fluorides lay 0.04 to 0.07 eV per atom from another program's in tests."]}, "caution": "Some of these results are doubtful; see the notes after them.", "values": {"volume_Å3_per_atom": 11.28, "density_g_per_cm3": 8.45, "formation_energy_eV_per_atom": -2.693, "band_gap_eV": 2.35, "least_direct_gap_eV": 2.44, "magnetic_order": "ferromagnetic", "net_spin_moment_μB_per_formula_unit": 2.0, "largest_atomic_spin_moment_μB": 1.66}, "structure": {"cell": {"a": 4.728, "c": 9.085}, "sites": [["Ni", "2a", 0, 0, 0], ["Ta", "4e", 0, 0, 0.3312], ["O", "4f", 0.3093, 0.3093, 0], ["O", "8j", 0.2973, 0.2973, 0.3263]], "relaxed_in": "r²SCAN", "starting_structure": "a measured one from the Crystallography Open Database", "before_relaxation": {"space_group": "P4_2/mnm", "cell": {"a": 4.722, "c": 9.15}, "sites": [["Ni", "2a", 0, 0, 0], ["Ta", "4e", 0, 0, 0.3316], ["O", "4f", 0.307, 0.307, 0], ["O", "8j", 0.297, 0.297, 0.327]]}}, "measured": ["Measured at an unlisted temperature: a = 4.722 Å and c = 9.150 Å (Müller-Buschbaum and Wichmann, Zeitschrift für anorganische und allgemeine Chemie, 1986; COD 2002356). The relaxed volume is 0.5% smaller. In the measured cell, the relaxed fractional coordinates put every atom within 0.02 Å of its measured place."], "notes_on_the_results": {"notes": ["Relaxed NiTa₂O₆: space group P4_2/mnm, 18 atoms in the primitive cell, 11.28 Å³ per atom, 8.45 g/cm³", "Neighbours: Ni has 6 O (2 at 2.07 and 4 at 2.08 Å) [NiO₆ octahedron, angles 81 to 99°]. Ta has 6 O (2 at 1.97 and 4 at 1.99 Å) [TaO₆ octahedron, angles 79 to 97°]. O1 has 2 Ta at 1.99 Å and 1 Ni at 2.07 Å. O2 has 2 Ta at 1.97 and 1.99 Å and 1 Ni at 2.08 Å. The shortest Ni–Ta distance is 3.01 Å and Ta–Ta 3.07 Å.", "Formation energy: −2.693 eV per atom, from ferromagnetic fcc Ni (space group Fm-3m), bcc Ta (space group Im-3m) and O₂ molecules.", "Magnetism: undecided, since the lowest states are too close to rank with confidence. One has opposed spins and no net moment, and the results here are for another, which is ferromagnetic, with a net moment of 2.00 μB per formula unit (μ₀M = 0.230 T). The moments within atomic spheres, whose radii are about 0.4 of each atom's shortest bond and so grow with it, are Ni 1.66, O1 0.04, O2 0.04 μB.", "No state is clearly lower than this one, of those found from six collinear starts. On the structure relaxed from parallel spins, rougher runs with fewer k-points give the states these energies in meV per Ni, by the share of Ni–Ni pairs that are opposed: all at 4.73 Å and half at 5.64 Å, −25; half at 4.73 Å and half at 5.64 Å, −7.5; none at 4.73 Å and half at 5.64 Å, −1.5; parallel, 0. With the full k-points, and relaxed only where that promised a gain, the best other state lies 3.3 meV per Ni lower. That is within these runs' error, and here parallel spins are shown. The list leaves out further states, from +0.2 up.", "The rougher runs and the final ones disagree by far more than their k-points explain, so they probably reached different fillings of the orbitals. So the differences from parallel spins in the list aren't couplings of the spins and aren't counted as such, and the order is in doubt.", "Band gap (r²SCAN): 2.35 eV, indirect, from M to Γ. Both edges belong to the minority spin. The least direct gap within one spin is 2.44 eV, at M."], "on_the_method": {"caveats": ["The rougher runs and the final ones disagree by far more than their k-points explain, so they probably reached different fillings of the orbitals. So the differences from parallel spins in the list aren't couplings of the spins and aren't counted as such, and the order is in doubt."]}}, "run_times": {"this_calculation": ["ABINIT, r²SCAN single point, 11 runs: from 2.5 min (18 atoms, 32 k-points, light settings) to 39 min (36 atoms, 64 k-points, spin-polarised) on 16 vCPUs (AMD EPYC), summing to 2.5 h.", "The learned potential PET-OMat, finite-difference Hessian to precondition DFT's relaxation (18 atoms): 9 s on 4 vCPUs (Intel Xeon).", "ABINIT, r²SCAN relaxation (18 atoms, 32 k-points, spin-polarised, 2 steps): 13 min on 16 vCPUs (AMD EPYC).", "ABINIT, r²SCAN single point with band energies (18 atoms, 100 k-points, bands at 87 k-points, spin-polarised): 38 min on 16 vCPUs (AMD EPYC).", "Together these used 54 vCPU-hours."]}}